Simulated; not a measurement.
{"material": "amorphous SiO₂/largely crystalline HfO₂ with an oxide layer of 50% Ba and 50% Nd", "family": "dipole layers between amorphous silica and largely crystalline hafnia", "design": {"dopant": "Ba", "codopant": "Nd", "share": 50}, "added_cations_1e14_per_cm2": {"Ba": 3.63, "Nd": 3.63}, "method": "Learned potentials made this structure. NEP89 quenched the two films, and PET-MAD relaxed them, and then, with every mass set to 25 u, melted the middle of the stack at 5000 K, held it at 3200 K for 4.5 ps, cooled it to 1400 K in 9 ps and then to 100 K, and relaxed it. r²SCAN in our DFT code at 500 eV (PAW, Γ point, dipole correction) then relaxed it for up to 12 steps, towards 0.12 eV/Å. Atoms tagged 0 stayed where the potentials put them, and those tagged 2 moved as one body. The undoped stacks' and crystalline oxides' values were calculated beforehand in our DFT code, with the same PAW files. A threshold shift is the vacuum step of a blank, which is the same stack with a layer of HfO₂, less this stack's. The learned potential is poor for open 4f shells, so it melted La in place of Nd, and only the DFT relaxation tells the two apart. There Nd is trivalent, with its 4f electrons held in the core, so their levels are left out of the gap.", "check_against_measurements": "This method missed its check: for six elements, differences between mean shifts were 0.32 V off, where 0.25 was allowed and predicting no change gives 0.44. That supports a large change's direction, and not its size. The other quantities are unchecked. No measured shift was compared for Ba. No measured shift was compared for Nd.", "limits": "There is no silicon channel, gate metal or fixed charge, and the layer was put at the interface by hand. The potentials have no explicit long-range electrostatics. PET-MAD's energies favour large dipoles more than r²SCAN's do, so it probably exaggerates differences between layers. The slab's free faces can set its gap. The melt's height is fixed by an assumed volume for each oxide, which the added thickness mostly repeats.", "note": "This is one small glass. Its step scatters from glass to glass by 0.6 to 1.2 V, depending on the layer, so only the mean of many is a prediction. A state's shares are as our DFT code divides it among the atoms, and another division would give other shares.", "caution": "Some of these results are doubtful; see the notes after them.", "zero_of_the_shifts": "The blank only adds HfO₂ to HfO₂, which should shift nothing, yet its vacuum step lies 0.26 ± 0.05 V from that of the stack with no layer, for an unknown cause. So the zero of these shifts is unsure by about that much, and those from the blank were mostly more negative than the measured ones.", "threshold_shift_of_all_cells_V": {"mean": -1.04, "standard_error": 0.076, "cells": 128, "mean_from_the_stack_with_no_layer": -0.775}, "r2SCAN": {"vacuum_step_hafnia_less_silica_eV": -0.759, "slab_gap_eV": 4.271, "highest_filled_state_shares": {"Si": 0.0, "O": 0.95, "Hf": 0.04, "Nd": 0.01, "Ba": 0.0}, "lowest_empty_state_shares": {"Si": 0.0, "O": 0.4, "Hf": 0.6, "Nd": 0.0, "Ba": 0.0}, "threshold_shift_V": -0.857, "largest_force_left_eV_per_angstrom": 0.116, "dopants": {"Ba": {"effective_coordination_number": 5.92, "oxygen_bond_angstrom": 2.758, "share_of_its_oxygens_on_Si": 0.57, "share_of_its_oxygens_on_Hf": 0.52}, "Nd": {"effective_coordination_number": 5.32, "oxygen_bond_angstrom": 2.383, "share_of_its_oxygens_on_Si": 0.41, "share_of_its_oxygens_on_Hf": 0.59}}, "Si_O_Si_bridges": 41, "oxygens_on_one_Si": 14, "O_O_bonds": 0}, "structure_from_the_learned_potentials": {"cell_angstrom": [10.5, 10.5, 29.0], "elements": "Si O Si O O O O O O Si O O O O Si Si O Si O Si O O O O Si O Si Si O O Si O O Si Si Si O O O Si O Si O O O Si Si Si Si O O O O O O O O O O O Si Si O O Si O O Si O O O O Hf O O O O O O O O O O O Hf Hf Hf O Hf O O O O O Hf Hf O O Hf O Hf O O O Hf O O O O Hf Hf O O Hf O O O O Hf Hf O O Hf Hf O O Hf O O Hf O O O Hf Hf O O O Hf O Hf O Hf O O Nd O Ba O Ba O O Ba Nd O Nd O Nd O O O Ba", "tags": "111010101100101011100001100001100000100110101101111001101110001000011100111121222112111212221112212122221211222122212111211211122111122112212222111111111111111111", "positions_angstrom": [[2.671, 8.228, 11.543], [0.031, 0.744, 9.906], [5.925, 4.57, 15.551], [9.895, 1.526, 5.948], [6.349, 2.014, 11.876], [2.95, 8.216, 5.225], [1.575, 7.008, 11.389], [3.954, 6.67, 8.65], [10.411, 8.513, 14.016], [9.275, 0.459, 10.838], [7.539, 0.433, 5.179], [5.524, 9.154, 5.15], [0.686, 6.919, 15.95], [8.316, 4.594, 7.591], [10.313, 8.226, 15.651], [4.426, 3.384, 8.473], [1.766, 9.387, 12.258], [7.251, 4.393, 8.785], [1.891, 2.433, 10.289], [0.412, 2.685, 6.49], [1.203, 8.597, 7.137], [1.874, 0.763, 8.115], [1.94, 2.366, 6.074], [7.328, 5.643, 9.84], [8.166, 5.789, 11.265], [10.326, 4.081, 5.925], [7.068, 9.426, 5.62], [8.041, 10.284, 8.22], [0.317, 2.795, 8.119], [5.689, 8.551, 9.645], [0.402, 9.726, 13.065], [9.375, 7.399, 7.171], [2.1, 6.208, 6.72], [9.219, 7.242, 5.553], [4.06, 9.236, 5.88], [2.875, 1.327, 6.925], [3.167, 3.482, 12.336], [3.12, 4.274, 8.145], [8.546, 5.795, 5.228], [7.59, 2.81, 11.318], [3.927, 7.748, 12.4], [1.636, 7.568, 5.947], [7.526, 6.882, 12.215], [5.764, 4.244, 8.12], [7.541, 3.088, 9.704], [3.326, 2.457, 11.116], [8.265, 1.59, 6.056], [4.314, 8.248, 8.931], [0.507, 6.678, 10.231], [4.445, 3.03, 10.049], [7.998, 10.404, 9.889], [0.289, 7.352, 5.02], [3.415, 0.221, 5.881], [9.772, 5.872, 10.914], [3.142, 8.759, 10.029], [9.588, 9.929, 7.884], [8.944, 1.884, 11.557], [3.735, 1.022, 11.71], [9.645, 9.911, 11.996], [7.849, 1.303, 7.635], [10.303, 8.498, 7.934], [2.657, 5.803, 8.194], [1.347, 5.816, 9.156], [7.112, 9.356, 7.252], [8.732, 4.411, 6.047], [4.313, 8.902, 7.431], [8.168, 8.371, 5.019], [1.027, 1.717, 9.118], [4.63, 4.639, 16.537], [10.451, 8.014, 9.477], [4.19, 2.051, 7.571], [7.878, 3.098, 5.554], [7.768, 9.535, 17.424], [6.044, 8.899, 16.521], [9.384, 0.69, 18.146], [7.914, 0.445, 15.895], [0.766, 4.298, 23.98], [7.275, 4.093, 16.491], [4.268, 4.298, 23.98], [0.767, 9.547, 23.981], [9.519, 1.889, 21.971], [4.266, 0.963, 20.122], [6.379, 0.984, 18.006], [7.767, 9.546, 23.98], [8.477, 2.054, 16.765], [4.368, 4.873, 18.513], [5.929, 7.433, 19.91], [4.269, 9.547, 23.98], [2.535, 7.337, 19.754], [6.018, 9.864, 22.161], [6.016, 1.891, 21.971], [9.519, 9.864, 22.16], [9.381, 8.598, 18.51], [4.236, 8.479, 19.83], [1.527, 0.94, 15.845], [2.517, 8.396, 23.551], [4.264, 7.107, 23.918], [5.695, 3.432, 14.43], [9.518, 3.147, 23.553], [6.017, 3.76, 19.306], [4.268, 5.732, 22.45], [7.77, 4.298, 23.981], [7.77, 7.105, 23.921], [4.269, 1.857, 23.927], [9.711, 7.055, 19.827], [2.517, 4.616, 22.162], [2.84, 6.14, 18.125], [0.805, 8.406, 20.087], [9.518, 4.611, 22.158], [6.018, 3.147, 23.554], [9.518, 8.396, 23.552], [7.777, 0.97, 20.414], [0.768, 7.105, 23.924], [4.269, 0.485, 22.455], [2.512, 7.142, 21.967], [4.26, 5.934, 20.333], [0.768, 1.856, 23.926], [0.674, 0.568, 13.914], [7.602, 4.933, 18.451], [0.621, 9.709, 18.539], [2.52, 1.894, 21.972], [0.656, 3.065, 19.711], [9.58, 1.843, 19.855], [2.518, 3.149, 23.555], [0.695, 0.534, 20.271], [6.807, 8.968, 19.136], [2.299, 1.936, 19.759], [6.019, 4.614, 22.162], [6.019, 7.14, 21.969], [6.09, 1.835, 19.766], [7.769, 6.119, 20.294], [0.832, 5.933, 20.274], [10.246, 2.415, 16.029], [7.769, 0.482, 22.453], [0.767, 5.734, 22.451], [8.526, 3.098, 18.648], [6.031, 6.235, 18.264], [7.768, 1.855, 23.923], [0.769, 0.484, 22.454], [0.463, 9.579, 16.37], [7.77, 5.731, 22.451], [9.521, 7.14, 21.969], [6.018, 8.397, 23.55], [2.519, 9.868, 22.163], [8.705, 8.221, 15.98], [4.478, 1.53, 14.093], [3.298, 10.47, 15.717], [5.085, 5.321, 12.318], [7.939, 4.285, 11.983], [0.877, 4.542, 17.49], [3.234, 3.293, 18.745], [2.407, 2.446, 14.974], [0.69, 3.116, 13.198], [6.951, 8.201, 14.361], [2.349, 8.716, 18.124], [5.611, 10.156, 11.295], [5.999, 6.03, 14.806], [4.404, 10.018, 17.906], [1.89, 0.931, 17.974], [5.821, 9.969, 13.471], [9.332, 5.831, 18.248], [3.169, 7.466, 15.816]]}, "structure_after_r2SCAN": {"cell_angstrom": [10.5, 10.5, 29.0], "elements": "Si O Si O O O O O O Si O O O O Si Si O Si O Si O O O O Si O Si Si O O Si O O Si Si Si O O O Si O Si O O O Si Si Si Si O O O O O O O O O O O Si Si O O Si O O Si O O O O Hf O O O O O O O O O O O Hf Hf Hf O Hf O O O O O Hf Hf O O Hf O Hf O O O Hf O O O O Hf Hf O O Hf O O O O Hf Hf O O Hf Hf O O Hf O O Hf O O O Hf Hf O O O Hf O Hf O Hf O O Nd O Ba O Ba O O Ba Nd O Nd O Nd O O O Ba", "tags": "111010101100101011100001100001100000100110101101111001101110001000011100111121222112111212221112212122221211222122212111211211122111122112212222111111111111111111", "positions_angstrom": [[2.591, 8.377, 11.467], [-0.023, 0.757, 9.865], [5.941, 4.835, 15.23], [9.895, 1.526, 5.948], [6.37, 2.059, 11.867], [2.95, 8.216, 5.225], [1.537, 7.113, 11.391], [3.954, 6.67, 8.65], [10.695, 8.69, 13.833], [9.214, 0.541, 10.804], [7.539, 0.433, 5.179], [5.524, 9.154, 5.15], [0.607, 7.251, 15.88], [8.316, 4.594, 7.591], [10.32, 8.564, 15.44], [4.426, 3.384, 8.473], [1.694, 9.653, 11.908], [7.244, 4.425, 8.78], [1.874, 2.421, 10.271], [0.412, 2.685, 6.49], [1.203, 8.597, 7.137], [1.874, 0.763, 8.115], [1.94, 2.366, 6.074], [7.327, 5.693, 9.811], [8.181, 5.844, 11.23], [10.326, 4.081, 5.925], [7.068, 9.426, 5.62], [8.041, 10.284, 8.22], [0.317, 2.795, 8.119], [5.664, 8.599, 9.687], [0.431, 9.958, 12.872], [9.375, 7.399, 7.171], [2.1, 6.208, 6.72], [9.219, 7.242, 5.553], [4.06, 9.236, 5.88], [2.875, 1.327, 6.925], [3.029, 3.925, 12.028], [3.12, 4.274, 8.145], [8.546, 5.795, 5.228], [7.591, 2.888, 11.317], [3.76, 7.958, 12.462], [1.636, 7.568, 5.947], [7.589, 6.979, 12.152], [5.764, 4.244, 8.12], [7.518, 3.127, 9.7], [3.272, 2.653, 11.116], [8.265, 1.59, 6.056], [4.325, 8.251, 8.927], [0.509, 6.71, 10.227], [4.47, 2.965, 10.02], [7.933, 10.465, 9.875], [0.289, 7.352, 5.02], [3.415, 0.221, 5.881], [9.792, 5.863, 10.884], [3.125, 8.796, 9.949], [9.588, 9.929, 7.884], [8.953, 1.984, 11.506], [3.71, 1.31, 11.892], [9.547, 9.995, 11.965], [7.849, 1.303, 7.635], [10.303, 8.498, 7.934], [2.657, 5.803, 8.194], [1.368, 5.843, 9.174], [7.112, 9.356, 7.252], [8.732, 4.411, 6.047], [4.313, 8.902, 7.431], [8.168, 8.371, 5.019], [1.012, 1.709, 9.113], [4.701, 4.765, 16.263], [10.435, 8.029, 9.472], [4.19, 2.051, 7.571], [7.878, 3.098, 5.554], [7.69, 10.011, 17.062], [6.035, 9.29, 16.164], [9.41, 1.144, 17.753], [7.832, 0.979, 15.552], [0.724, 4.701, 23.61], [7.353, 4.469, 16.105], [4.226, 4.701, 23.61], [0.725, 9.95, 23.611], [9.477, 2.292, 21.601], [4.224, 1.308, 19.776], [6.272, 1.324, 17.675], [7.726, 9.949, 23.61], [8.598, 2.524, 16.368], [4.362, 5.237, 18.16], [5.901, 7.79, 19.542], [4.227, 9.95, 23.61], [2.495, 7.707, 19.374], [5.976, 10.267, 21.791], [5.974, 2.294, 21.601], [9.477, 10.266, 21.79], [9.31, 9.059, 18.175], [4.204, 8.836, 19.514], [1.67, 1.24, 15.524], [2.475, 8.799, 23.181], [4.222, 7.509, 23.548], [5.746, 3.729, 14.084], [9.477, 3.55, 23.183], [6.044, 4.137, 18.955], [4.226, 6.134, 22.08], [7.728, 4.7, 23.611], [7.728, 7.508, 23.551], [4.227, 2.26, 23.558], [9.659, 7.481, 19.456], [2.476, 5.019, 21.792], [2.871, 6.517, 17.735], [0.762, 8.796, 19.734], [9.477, 5.014, 21.788], [5.976, 3.549, 23.184], [9.477, 8.799, 23.182], [7.739, 1.379, 20.028], [0.726, 7.508, 23.555], [4.228, 0.888, 22.085], [2.47, 7.545, 21.597], [4.245, 6.312, 19.973], [0.727, 2.259, 23.556], [0.715, 0.827, 13.655], [7.585, 5.332, 18.077], [0.596, 10.106, 18.208], [2.478, 2.297, 21.602], [0.65, 3.441, 19.398], [9.553, 2.256, 19.488], [2.476, 3.551, 23.185], [0.647, 0.924, 19.912], [6.706, 9.36, 18.75], [2.283, 2.305, 19.419], [5.977, 5.017, 21.792], [5.977, 7.543, 21.599], [6.032, 2.214, 19.408], [7.728, 6.516, 19.927], [0.783, 6.332, 19.877], [10.358, 2.84, 15.598], [7.727, 0.884, 22.083], [0.726, 6.136, 22.081], [8.596, 3.548, 18.254], [6.004, 6.613, 17.88], [7.726, 2.258, 23.553], [0.728, 0.887, 22.084], [0.479, 9.942, 16.081], [7.728, 6.134, 22.081], [9.479, 7.542, 21.599], [5.976, 8.8, 23.181], [2.477, 10.271, 21.793], [8.694, 8.698, 15.597], [4.754, 1.653, 14.021], [3.384, 10.682, 15.468], [5.004, 5.597, 12.112], [7.944, 4.359, 11.961], [0.854, 4.962, 17.241], [3.221, 3.688, 18.474], [2.622, 2.648, 14.631], [0.659, 3.42, 13.042], [6.928, 8.346, 14.133], [2.331, 9.097, 17.813], [5.463, 10.436, 11.109], [5.892, 6.329, 14.553], [4.409, 10.308, 17.684], [1.93, 1.299, 17.639], [5.836, 10.072, 13.178], [9.276, 6.281, 17.882], [3.092, 7.929, 15.362]]}, "notes_on_the_results": {"known_limit": "Where our DFT code holds a lanthanide's 4f shell in the core, it uses pslibrary's PAW files with an added f projector. That projector was set by agreement with VASP, so a repeat in VASP isn't wholly independent. "}, "run_times": ["melt and quench of 2 cells with the learned potential PET-MAD, 64 runs (162 atoms): 2,136 to 4,537 s each on 4 vCPUs (AMD EPYC, Intel Xeon).", "r²SCAN relaxation in our DFT code, 128 runs (162 atoms): 134 to 1,223 s each on 16 vCPUs (AMD EPYC, Intel Xeon).", "HSE06 single point in our DFT code, 4 runs (162 atoms): 414 to 756 s each on 16 vCPUs (AMD EPYC, Intel Xeon)."]}